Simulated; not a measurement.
{"formula": "NbCoRu2", "space_group": "Amm2", "property": "relaxed structure and formation energy", "method": {"name": "r²SCAN", "program": "dft", "known_error": "On magnetic metals in our tests, it missed measured formation enthalpies by 0.08 eV per atom and volumes by 2% on average. Its competing phases and elements may have used any of our builds. Put on one zero, their energies agreed within 0.13 meV per atom in nine of ten, but about one magnetic run in fifty ended in another state."}, "notes": ["A learned potential took the relaxation's first steps, and DFT finished it. No distortion of lower symmetry was looked for, except any that an order of spins or orbitals brings, so the crystal may be unstable against one.", "The hull is built from a list of measured and predicted phases of these elements, in the same method. Most of those were relaxed by a learned potential and then loosely by DFT, which in a few left the potential's cell as it was.", "In our tests the cohesive energies of 22 transition metals missed by 0.4 eV per atom on average, and a compound carries its elements' errors in proportion.", "The states at the Fermi level are averaged over about 0.1 eV.", "A label such as Nb1 counts that element's sites, in the structure's order.", "The formation energy is relative to bcc Nb, ferromagnetic fcc Co (lower in r²SCAN than its usual form) and hcp Ru.", "r²SCAN puts the magnetic metals Cr, Fe and Co too low in energy beside many of their compounds, so one that has been made can seem unstable, most of all where that element is among its competing phases. In our tests, the formation energies of CoSb, Co₂P, Zr₂Co, HfCo₂, FeGe, FeSi and Cr₃Si lay about 0.1 to 0.2 eV per atom above measured ones, but those of Pt's alloys with Cr or Fe (CrPt₃, FePt, FePt₃ and Fe₃Pt) lay about as far below.", "r²SCAN can give a metal moments that are too large, or that the real one lacks, and can choose the wrong order."], "structure": {"cell": {"a": 4.328, "b": 5.493, "c": 9.363}, "sites": [["Nb", "2a", 0, 0, 0], ["Nb", "2b", 0.5, 0, 0.3272], ["Co", "4d", 0, 0.241, 0.7536], ["Ru", "2a", 0, 0, 0.5019], ["Ru", "2b", 0.5, 0, 0.8256], ["Ru", "4e", 0.5, 0.2453, 0.5845]], "relaxed_in": "r²SCAN", "before_relaxation": {"source": "a calculated one, made by putting other elements into a structure from the Materials Project or the Crystallography Open Database and relaxing it with the learned potential PET-OMat", "space_group": "Amm2", "cell": {"a": 4.341, "b": 5.485, "c": 9.436}, "sites": [["Nb", "2a", 0, 0, 0], ["Nb", "2b", 0.5, 0, 0.3271], ["Co", "4d", 0, 0.242, 0.7512], ["Ru", "2a", 0, 0, 0.5007], ["Ru", "2b", 0.5, 0, 0.8277], ["Ru", "4e", 0.5, 0.246, 0.5846]]}}, "values": {"formation_energy_eV_per_atom": -0.082, "energy_above_hull_meV_per_atom": 112, "cohesive_energy_eV_per_atom": 6.02, "band_gap_eV": 0.0, "states_at_fermi_level_per_eV_per_atom": 1.12, "unenhanced_sommerfeld_coefficient_mJ_per_K2_per_mol_of_atoms": 2.65, "density_g_per_cm3": 10.56, "volume_Å3_per_atom": 13.91, "magnetic_order": "antiferromagnetic", "kind_of_order_is_decided_in_this_method": true, "net_moment_μB_per_formula_unit": 0.0, "dimensions_of_bonding": 3, "is_polar": true, "nearest_neighbours_Å": {"Co–Ru": 2.63, "Ru–Ru": 2.63, "Nb–Co": 2.66, "Nb–Ru": 2.67}, "neighbours": {"Nb1": "4 Co (2 at 2.66 and 2 at 2.77 Å) and 8 Ru (4 at 2.70, 2 at 2.71 and 2 at 2.75 Å) [anticuboctahedron]", "Nb2": "8 Ru at 2.67 to 2.76 Å and 4 Co at 2.68 Å [anticuboctahedron]", "Co": "6 Ru at 2.63 to 2.73 Å, 2 Co at 2.65 and 2.84 Å and 4 Nb (1 at 2.66, 2 at 2.68 and 1 at 2.77 Å) [anticuboctahedron]", "Ru1": "4 Ru at 2.66 Å, 4 Co (2 at 2.70 and 2 at 2.73 Å) and 4 Nb (2 at 2.71 and 2 at 2.75 Å) [anticuboctahedron]", "Ru2": "4 Co at 2.63 Å, 4 Ru (2 at 2.63 and 2 at 2.80 Å) and 4 Nb (2 at 2.71 and 2 at 2.75 Å) [anticuboctahedron]", "Ru3": "6 Ru at 2.63 to 2.80 Å, 4 Nb (1 at 2.67, 2 at 2.70 and 1 at 2.76 Å) and 2 Co at 2.68 Å [anticuboctahedron]"}, "shortest_distances_of_other_pairs_Å": {"Nb–Nb": 3.75}, "lowest_mixture_of_other_formulas": [{"formula": "Nb3Ru5", "space_group": "Pbam", "share_of_atoms": 0.667, "formation_energy_eV_per_atom": -0.292, "structure_is_from": "our own calculations"}, {"formula": "Co", "share_of_atoms": 0.25}, {"formula": "Ru", "share_of_atoms": 0.083}], "energy_above_that_mixture_meV_per_atom": 112}, "notes_on_the_results": {"notes": ["Another structure of this formula, one built by analogy with a form of NbMnRu₂, in space group Fm-3m, lies 23 meV per atom above the crystal."]}, "run_times": {"relaxation_and_ground_state": ["r²SCAN single point, 13 runs: from 7 s (8 atoms, 288 k-points, light settings) to 5.0 min (16 atoms, 392 k-points, spin-polarised) on 4 vCPUs, summing to 15 min.", "r²SCAN single point, 7 runs (spin-polarised): from 17 s (16 atoms, 168 k-points, light settings) to 64 s (8 atoms, 864 k-points) on 16 vCPUs, summing to 4.2 min.", "r²SCAN relaxation (8 atoms, 360 k-points, spin-polarised, 8 steps): 75 s on 4 vCPUs (AMD EPYC).", "r²SCAN relaxation (16 atoms, 180 k-points, spin-polarised, 6 steps): 71 s on 16 vCPUs (Intel Xeon).", "r²SCAN relaxation, 2 runs (16 atoms, spin-polarised): 5 s (180 k-points, 5 steps) and 6 s (392 k-points, 4 steps) on one H100 GPU.", "r²SCAN single point (8 atoms, 288 k-points, spin-polarised, light settings): 1.7 min on 4 vCPUs (Intel Xeon Platinum 8488C).", "r²SCAN single point with band energies (16 atoms, 392 k-points, bands at 192 k-points, spin-polarised): 1.7 min on 16 vCPUs (AMD EPYC).", "Together these used 3.1 vCPU-hours and 11 s of an H100."]}}